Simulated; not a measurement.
{"step": "SiHBr3* → SiBr3* + H*", "face": "Mo(111)", "about": "Part of a network of reactions for the thermal atomic layer deposition of Mo on itself. The slab was cut from the crystal at rev-vdW-DF2's lattice (a = 3.149 Å), and is 9.7 Å thick, with its lowest 50% of atoms held. In rev-vdW-DF2 its surface energy is 8% above that of the lowest face that was tried, (110). In rev-vdW-DF2's tests of this slab with Cl, CO and an adatom, a finer k-mesh than the energies' moved an energy of adsorption by up to 0.03 eV (1.5%), a wider cell (where the site was the same) by 0.010 eV (0.6%), and more held layers by 0.06 eV (3.7%), where the percentages are of those energies' mean size.", "method": "Plane-wave PAW DFT in our DFT code. rev-vdW-DF2 made the structures and vibrations, from starts that learned potentials proposed, and r²SCAN+rVV10, optB88-vdW and RPBE are single points on those structures. optB88-vdW is close kin to rev-vdW-DF2, so their agreement shows little, and RPBE has no dispersion, so it binds large fragments too weakly. A star marks what is adsorbed. Each fragment is alone in its cell on a clean face, where a film that grows is crowded and rough. Energies are electronic, with no zero-point energy unless they say so. The slab is Mo84, with its lowest 42 atoms held, in a cell of 1.20 nm² by 27.5 Å, with a dipole correction. Its k-mesh is 2×2 shifted for structures and 3×3 shifted for energies, which are extrapolated from a Gaussian smearing of 0.2 eV. Each energy had a search for lower electronic states. rev-vdW-DF2's also tested for a magnet, and the other methods have spin only where it found one. Wavenumbers are with the slab held still, so by the reduced mass the stretch of a bond to one of its atoms is too low, by up to about half where that atom is much the lighter. Reactants and products are each at their lowest found, and apart, from runs that aren't among those timed here. For a metal complex that any cycle doses, a whole silane, H2, O2, O3 and N2O, that is only among the forms in which it lands from the gas. Free molecules and solids were relaxed in rev-vdW-DF2 too, in cells and meshes of their own, and each method has one cutoff for them and the slab. Atoms count as bonded within 1.22 times the sum of their covalent radii plus 0.1 Å, and hollows of different stacking aren't told apart.", "search": "The learned potential PET-MAD began 36 scans and 80 guesses with the bonds half made, and refined the lowest, which it also tried at 24 other places. Another learned potential climbed from 32 copies of the lowest tops. DFT tried 3 of the lowest paths, and a lower one may exist. Moves between sites and conformers are taken to be faster than the step. One calculator jumped between all these structures, which is the likely cause of any warning on its trajectory's energy.", "known_errors": ["Against 15 barriers of small molecules on Ru, Rh, Ir and NiAl, derived from measurements (three are those of functionals that match molecular beams, one of them RPBE), the mean absolute error was 0.41 eV (46% of the mean size) in rev-vdW-DF2, 0.50 (55%) in r²SCAN+rVV10, 0.35 (39%) in optB88-vdW and 0.16 (18%) in RPBE. On average rev-vdW-DF2 put the 7 from the gas 0.56 eV (77%) too low, the 5 splittings on the surface 0.29 eV (31%) too low and the 3 recombinations 0.28 eV (22%) too high. In rev-vdW-DF2, 29 differences between them of over 0.2 eV (0.87 on average) were 58% off, and 86% had the right sign. So rev-vdW-DF2 missed our pass mark (0.2 eV and 25%, with differences under 50% off and 85% right in sign). RPBE met it. Trends between faces are barely tested. No measured case had a halogen, a precursor or a large ligand, or was on Mo or a silicide.", "A random 162 steps were searched again on PET-MAD alone, about three times as hard and from another seed. In rev-vdW-DF2 its top was over 0.1 eV lower (about 14% of a typical barrier) in 24, and that much higher in 11. Only 10 of the lower ones were converged saddles that lead to the products, and those were at most 0.5 eV lower.", "As a test of the program alone, VASP made r²SCAN+rVV10 single points on the same structures for 1099 steps of smaller fragments without spin. Its barriers differed from our DFT code's by a mean 0.004 eV (0.6% of their mean size), and by at most 0.03."], "outcome": "On the lowest proposed path DFT found no saddle, and its start relaxed straight to the products. The top is no stationary point: DFT relaxed it with its reacting coordinates held where PET-MAD's path was highest, and with springs on any other bond within the adsorbate that was about to part.", "in_rev-vdW-DF2": {"apart": {"SiBr3*": "Br to 1 Mo (×3); Si to 4 Mo", "H*": "H to 2 Mo"}, "along_the_path": {"top": {"eV_against_the_top_on_the_structures_mesh": 0.0, "parting_Si2–H3_Å": 1.49, "bonded": "Br to 2 Mo; Si to 6 Mo; H to 1 Mo; Br to 3 Mo (×2)"}, "after": {"eV_against_the_top_on_the_structures_mesh": -2.19, "parting_Si2–H3_Å": 3.47, "bonded": "Br to 3 Mo (×2); Si to 7 Mo; H to 3 Mo; Br to 1 Mo"}}, "at_the_top": {"bonds_to_the_slab_Å": {"Br1–Mo(s)": [2.66, 2.68], "Si2–Mo(s)": [2.58, 2.66, 2.77, 2.87, 3.03, 3.16], "H3–Mo(s)": [1.96], "Br4–Mo(s)": [2.63, 2.71, 3.06], "Br5–Mo(s)": [2.59, 2.78, 3.17]}, "own_bonds_Å": {"Br1–Si2": 2.79, "Si2–H3": 1.49, "Si2–Br4": 2.8, "Si2–Br5": 2.8}, "bader_charge_e": -1.66, "bader_charges_e": {"Br1": -0.52, "Si2": 0.57, "H3": -0.66, "Br4": -0.52, "Br5": -0.53}, "work_function_eV": {"clean": 4.27, "with_it": 4.34}, "d_band_centre_of_the_bonded_atoms_when_clean_eV": -0.15, "largest_move_of_a_slab_atom_Å": 0.13, "wavenumbers_cm-1": "5 32 53 64 76 88 131 141 154 181 192 204 664 851 1979", "structure_Å": "Br1 0.00 0.00 1.91; Si2 2.64 0.28 1.04; H3 2.16 1.58 1.60; Br4 4.84 1.82 1.83; Br5 2.98 -2.38 1.84; Mo(s) 0.01 0.68 -0.66; Mo(s) 0.87 -1.79 0.12; Mo(s) 2.55 0.18 -1.53; Mo(s) 4.25 2.17 -0.70; Mo(s) 1.68 2.69 0.06; Mo(s) 5.08 -0.26 0.11; Mo(s) 5.95 4.05 0.05; Mo(s) 3.43 -2.29 -0.71; Mo(s) 4.22 -4.68 0.05"}}, "notes": ["SiHBr3* has no energy, as it relaxed to SiH* + 3 Br*.", "Past the top further bonds part, to give 3 Br* + H* + Si*, so the path doesn't end at the equation's products, and any backward rate follows only from detailed balance."], "doubts": ["Some of these results are doubtful; see the notes after them."], "notes_on_the_results": {"doubts": ["On PET-MAD the molecule broke as it landed in 103 of 112 tries, so it probably also has a faster way to split than this one."]}, "run_times": ["a search for a fragment's poses with the learned potential PET-MAD (89 atoms): 1,005 s on 16 vCPUs (AMD EPYC).", "a search for a step's saddles with the learned potential PET-MAD (89 atoms): 5,331 s on 16 vCPUs (Intel Xeon).", "rev-vdW-DF2 search for a saddle and its ends in our DFT code, with the learned potential PET-MAD choosing the steps, 2 runs (89 atoms): 2,818 to 6,424 s each on 16 vCPUs (Intel Xeon).", "rev-vdW-DF2 relaxation of a slab in our DFT code (84 atoms): 71 s on 16 vCPUs (Intel Xeon).", "rev-vdW-DF2 single point on a slab in our DFT code, with a search for lower electronic states, 3 runs (84 to 89 atoms): 73 to 1,585 s each on 16 vCPUs (AMD EPYC, Intel Xeon).", "r²SCAN+rVV10 single point on a slab in our DFT code, with a search for lower electronic states, 2 runs (84 to 89 atoms): 220 to 331 s each on 16 vCPUs (AMD EPYC, Intel Xeon).", "optB88-vdW single point on a slab in our DFT code, with a search for lower electronic states, 2 runs (84 to 89 atoms): 70 to 162 s each on 16 vCPUs (AMD EPYC, Intel Xeon).", "RPBE single point on a slab in our DFT code, with a search for lower electronic states, 2 runs (84 to 89 atoms): 63 to 80 s each on 16 vCPUs (AMD EPYC).", "searches for saddles and their ends with a learned potential, and not DFT (89 atoms): 20 s on one shared H100.", "rev-vdW-DF2 relaxation of a held top in our DFT code, with the learned potential PET-MAD choosing the steps, 2 runs (89 atoms): 140 to 455 s each on 16 vCPUs (Intel Xeon).", "rev-vdW-DF2 force constants of an adsorbate by finite differences in our DFT code (89 atoms): 890 s on 16 vCPUs (Intel Xeon)."]}